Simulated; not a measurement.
{"formula": "Sr4Cr3O9", "space_group": "P1", "property": "phonon spectrum", "method": {"name": "harmonic phonons by finite displacements in r²SCAN+U", "program": "The DFT code for the forces and phonopy 4.13 for the interpolation, with our own scripts for the force constants and sums", "known_error": "In our tests of r²SCAN on magnetic insulators, mostly with a U, the highest optical frequency at Γ, without any longitudinal shift, was typically 1% from the measured one and at worst 35% (17 crystals), and the entropy, which lacks the spins' part, up to 22% too low (4)."}, "notes": ["The force constants are from frozen waves at 8 distinct wavevectors, on a superlattice that is at least 15 Å across.", "The LO–TO splitting is from Born charges and ε∞ found by perturbation theory with PBEsol+U, on the crystal as relaxed in PBEsol+U, with a U of 2.8 eV on Cr, so the longitudinal modes and the highest frequency are less sure than the rest.", "The sums over the modes are given whether or not the crystal survives to each temperature, and leave out anharmonicity, thermal expansion and the spins' part.", "An instability between the calculated wavevectors could be missed, as could a weak one to a uniform strain.", "The Debye temperature is that of a Debye spectrum with the same mean frequency, and can lie far from the usual one, which rests on the sound waves.", "The dispersion's lines are in the reciprocal axes of the conventional cell, and run from Γ up to the wave that doubles the primitive cell. A point with * is interpolated, which is least sure for the lowest branches, and can make a real mode imaginary. At ζ = 0 the longitudinal modes have their shift for that direction. Only the lowest and the highest modes are listed, and … stands for the rest.", "Wavevectors q are in the reciprocal axes of the conventional cell.", "The remaining notes are on the crystal's structure and ground state.", "In our tests on oxides, the gap in r²SCAN with a U missed measured ones by 0.5 eV on average, and was about as often too wide as too narrow.", "r²SCAN+U can choose the wrong magnetic order, or give one to a crystal that really has none.", "With a U, an order of the d orbitals can distort a crystal far more than it really does."], "caution": "Some of these results are doubtful; see the notes after them.", "structure": {"cell": {"a": 7.762, "b": 9.66, "c": 9.662, "alpha": 60.03, "beta": 89.86, "gamma": 89.9}, "sites": [["Sr", "1a", 0, 0, 0], ["Sr", "1a", 0.0001, 0.2684, 0.3628], ["Sr", "1a", 0.2414, 0.9414, 0.3888], ["Sr", "1a", 0.2444, 0.3038, 0.6676], ["Sr", "1a", 0.2438, 0.6618, 0.0311], ["Sr", "1a", 0.4989, 0.3181, 0.3636], ["Sr", "1a", 0.4989, 0.9528, 0.0456], ["Sr", "1a", 0.5039, 0.6409, 0.6791], ["Sr", "1a", 0.7547, 0.3325, 0.6963], ["Sr", "1a", 0.7555, 0.608, 0.0587], ["Sr", "1a", 0.7572, 0.9673, 0.3374], ["Sr", "1a", 0.9982, 0.637, 0.7289], ["Cr", "1a", 0.1096, 0.9677, 0.6993], ["Cr", "1a", 0.2261, 0.3035, 0.0241], ["Cr", "1a", 0.3363, 0.6376, 0.3621], ["Cr", "1a", 0.4361, 0.9698, 0.6945], ["Cr", "1a", 0.5591, 0.3051, 0.0301], ["Cr", "1a", 0.6616, 0.6368, 0.3637], ["Cr", "1a", 0.7697, 0.9735, 0.6987], ["Cr", "1a", 0.8865, 0.2998, 0.0314], ["Cr", "1a", 0.999, 0.6307, 0.3642], ["O", "1a", 0.0466, 0.1383, 0.1825], ["O", "1a", 0.0519, 0.3114, 0.8694], ["O", "1a", 0.0569, 0.4458, 0.0431], ["O", "1a", 0.1651, 0.6321, 0.5154], ["O", "1a", 0.1695, 0.4865, 0.3555], ["O", "1a", 0.1696, 0.7917, 0.2146], ["O", "1a", 0.269, 0.1192, 0.5244], ["O", "1a", 0.2709, 0.797, 0.7182], ["O", "1a", 0.2721, 0.9921, 0.8471], ["O", "1a", 0.3849, 0.1383, 0.1479], ["O", "1a", 0.3882, 0.3571, 0.859], ["O", "1a", 0.3919, 0.4227, 0.0801], ["O", "1a", 0.4984, 0.4785, 0.5221], ["O", "1a", 0.4985, 0.797, 0.3615], ["O", "1a", 0.5004, 0.6379, 0.2032], ["O", "1a", 0.6053, 0.1377, 0.6532], ["O", "1a", 0.6046, 0.9295, 0.5705], ["O", "1a", 0.6084, 0.8436, 0.8598], ["O", "1a", 0.7238, 0.1527, 0.0066], ["O", "1a", 0.7258, 0.28, 0.2023], ["O", "1a", 0.7277, 0.4755, 0.8809], ["O", "1a", 0.827, 0.6445, 0.5125], ["O", "1a", 0.8293, 0.4787, 0.3714], ["O", "1a", 0.8317, 0.7835, 0.2106], ["O", "1a", 0.9404, 0.9554, 0.5541], ["O", "1a", 0.9436, 0.1294, 0.6867], ["O", "1a", 0.9485, 0.817, 0.8612]], "relaxed_in": "r²SCAN+U (U = 1 eV on Cr)", "starting_structure": "a calculated one from the Materials Project"}, "values": {"has_imaginary_modes": null, "highest_frequency_cm-1": 687, "optical_frequencies_at_gamma_cm-1": [17, 64, 73, 88, 92, 94, 95, 96, 98, 105, 106, 110, 113, 113, 116, 119, 123, 125, 128, 128, 133, 137, 140, 142, 143, 143, 148, 149, 152, 154, 158, 158, 163, 166, 167, 172, 176, 180, 182, 186, 188, 190, 193, 193, 196, 199, 200, 202, 203, 205, 208, 215, 217, 219, 221, 222, 225, 238, 244, 250, 265, 288, 289, 293, 294, 299, 312, 323, 327, 331, 339, 344, 354, 355, 356, 360, 363, 364, 365, 366, 369, 370, 372, 372, 373, 375, 379, 382, 387, 391, 393, 397, 401, 402, 405, 407, 410, 421, 425, 433, 436, 442, 447, 451, 453, 454, 462, 464, 500, 502, 513, 516, 521, 525, 525, 527, 531, 534, 537, 538, 539, 543, 549, 551, 557, 557, 569, 583, 589, 600, 604, 606, 611, 613, 622, 627, 640, 644, 677, 684, 687], "frequencies_at_zone_boundary_cm-1": {"q = (1/2, 0, 0)": [33, 56, 66, 69, 70, 82, 90, 94, 100, 102, 104, 104, 106, 112, 114, 115, 117, 118, 122, 125, 126, 127, 129, 131, 133, 137, 142, 145, 147, 148, 153, 155, 159, 160, 163, 170, 172, 173, 176, 185, 186, 189, 190, 191, 192, 193, 195, 196, 201, 204, 204, 206, 209, 210, 212, 217, 217, 222, 232, 240, 244, 246, 253, 256, 258, 266, 272, 274, 276, 282, 285, 291, 293, 295, 303, 344, 348, 351, 360, 362, 366, 368, 371, 378, 381, 386, 388, 391, 394, 397, 399, 404, 406, 411, 412, 415, 419, 422, 425, 428, 430, 435, 438, 444, 449, 453, 455, 465, 467, 475, 478, 502, 504, 507, 511, 513, 520, 521, 523, 532, 534, 539, 545, 547, 548, 557, 559, 563, 568, 580, 594, 604, 607, 608, 613, 616, 623, 626, 632, 640, 650, 659, 668, 675], "q = (0, 1/2, 1/2)": [38, 52, 58, 61, 66, 68, 79, 86, 90, 96, 101, 102, 104, 108, 111, 114, 114, 117, 120, 121, 124, 124, 127, 130, 134, 135, 137, 140, 143, 144, 146, 149, 151, 154, 156, 163, 167, 168, 170, 172, 176, 180, 183, 185, 188, 190, 196, 199, 201, 202, 208, 208, 211, 215, 219, 221, 222, 224, 231, 239, 245, 255, 256, 272, 275, 282, 295, 297, 312, 317, 318, 322, 336, 342, 344, 354, 355, 356, 360, 362, 364, 365, 366, 368, 369, 372, 373, 374, 375, 379, 381, 387, 390, 395, 397, 398, 404, 406, 410, 413, 419, 421, 436, 437, 441, 450, 451, 452, 457, 460, 468, 504, 509, 511, 519, 522, 526, 527, 529, 530, 534, 539, 541, 543, 544, 547, 554, 556, 561, 577, 583, 588, 604, 605, 607, 607, 609, 613, 652, 660, 661, 680, 683, 686], "q = (1/2, 1/2, 1/2)": [41, 57, 76, 78, 82, 85, 91, 94, 96, 97, 102, 105, 109, 111, 115, 116, 117, 120, 123, 124, 125, 127, 130, 131, 137, 140, 142, 144, 147, 149, 152, 153, 154, 156, 159, 162, 168, 172, 176, 178, 181, 187, 192, 193, 195, 196, 199, 201, 203, 206, 207, 210, 211, 212, 217, 217, 219, 227, 235, 240, 244, 248, 251, 254, 259, 264, 272, 274, 278, 279, 280, 292, 293, 295, 298, 344, 348, 350, 360, 363, 368, 368, 372, 376, 382, 385, 389, 390, 394, 395, 402, 405, 406, 412, 413, 414, 419, 421, 423, 426, 433, 437, 441, 444, 451, 454, 456, 464, 465, 474, 486, 498, 500, 504, 515, 517, 521, 526, 529, 534, 535, 537, 538, 541, 547, 552, 554, 561, 570, 574, 578, 590, 601, 618, 621, 623, 624, 628, 636, 647, 650, 657, 662, 666], "q = (0, 0, 1/2)": [42, 52, 58, 59, 67, 69, 74, 87, 90, 93, 96, 102, 103, 110, 112, 114, 117, 118, 121, 123, 126, 127, 128, 130, 133, 135, 136, 137, 139, 144, 147, 148, 149, 154, 157, 160, 166, 169, 170, 174, 178, 180, 184, 186, 190, 193, 196, 199, 200, 204, 206, 208, 211, 215, 216, 217, 222, 223, 236, 241, 249, 255, 257, 273, 275, 281, 293, 301, 304, 312, 324, 329, 334, 338, 344, 354, 355, 356, 360, 362, 364, 364, 366, 369, 369, 371, 373, 374, 376, 379, 381, 387, 391, 395, 397, 401, 404, 408, 409, 412, 421, 428, 431, 437, 442, 447, 451, 453, 457, 459, 467, 501, 510, 515, 518, 521, 526, 529, 530, 532, 533, 537, 538, 543, 548, 548, 551, 556, 564, 576, 580, 590, 601, 605, 606, 611, 612, 613, 650, 655, 663, 681, 683, 685], "q = (0, 1/2, 0)": [42, 53, 56, 57, 65, 69, 82, 83, 89, 94, 96, 102, 106, 110, 111, 112, 113, 117, 121, 124, 125, 127, 129, 131, 133, 134, 137, 140, 142, 145, 146, 149, 150, 152, 156, 158, 165, 168, 172, 174, 177, 180, 183, 186, 190, 191, 194, 198, 200, 203, 207, 209, 210, 213, 215, 220, 221, 225, 238, 241, 242, 254, 258, 274, 275, 282, 296, 297, 307, 316, 323, 325, 333, 338, 344, 354, 355, 356, 360, 362, 364, 366, 367, 368, 369, 370, 373, 374, 375, 381, 382, 387, 391, 393, 397, 401, 405, 406, 408, 412, 421, 429, 430, 437, 442, 447, 452, 453, 455, 463, 466, 502, 508, 514, 521, 522, 525, 527, 529, 532, 535, 536, 540, 543, 547, 548, 552, 556, 563, 578, 579, 588, 602, 604, 607, 608, 612, 615, 651, 658, 661, 681, 683, 685], "q = (1/2, 1/2, 0)": [49, 56, 76, 78, 82, 86, 88, 90, 95, 99, 102, 104, 110, 110, 113, 114, 118, 119, 120, 123, 125, 128, 131, 132, 136, 139, 142, 146, 148, 149, 151, 152, 156, 158, 161, 165, 168, 171, 174, 177, 178, 186, 193, 194, 195, 196, 200, 202, 204, 205, 207, 209, 211, 212, 216, 218, 219, 226, 236, 239, 243, 247, 251, 255, 259, 265, 269, 271, 276, 281, 284, 292, 293, 293, 300, 344, 347, 351, 357, 364, 366, 369, 375, 375, 381, 386, 388, 391, 394, 395, 403, 404, 407, 412, 412, 414, 420, 422, 422, 426, 434, 438, 438, 442, 449, 452, 456, 462, 469, 477, 484, 496, 501, 502, 516, 520, 521, 527, 529, 534, 534, 536, 539, 540, 545, 554, 555, 561, 569, 571, 576, 590, 602, 616, 621, 623, 628, 630, 637, 643, 648, 657, 663, 666], "q = (1/2, 0, 1/2)": [50, 61, 77, 79, 82, 83, 88, 92, 95, 96, 99, 107, 107, 111, 114, 115, 117, 117, 122, 124, 126, 127, 131, 132, 134, 139, 142, 146, 147, 148, 151, 155, 156, 159, 161, 163, 169, 171, 172, 180, 181, 188, 192, 193, 194, 198, 199, 203, 205, 206, 207, 209, 211, 213, 215, 217, 222, 224, 233, 240, 243, 247, 251, 256, 259, 262, 268, 273, 276, 280, 283, 291, 294, 295, 301, 345, 347, 349, 359, 363, 366, 370, 374, 376, 384, 385, 386, 389, 393, 397, 402, 405, 405, 412, 412, 414, 419, 422, 424, 428, 433, 434, 442, 443, 449, 454, 456, 462, 466, 480, 482, 496, 501, 502, 516, 518, 521, 528, 529, 532, 533, 537, 539, 542, 547, 553, 556, 558, 567, 572, 578, 592, 602, 616, 622, 623, 626, 630, 637, 643, 648, 656, 663, 666]}, "dispersion_cm-1": {"(ζ, 0, 0)": {"ζ = 0": [0, 0, 0, 39, 64, 73, 88, 92, 95, 95, 96, 98, 105, 107, 110, 113, 116, "…", 644, 646, 677, 684, 687], "ζ = 1/4*": [33, 34, 36, 69, 76, 85, 88, 92, 94, 99, 102, 105, 107, 110, 111, "…", 637, 645, 673, 675, 682], "ζ = 1/2": [33, 56, 66, 69, 70, 81, 90, 94, 100, 102, 104, 104, 106, 112, 114, "…", 639, 650, 659, 668, 675]}, "(0, ζ, 0)": {"ζ = 0": [0, 0, 0, 17, 64, 74, 88, 92, 94, 96, 96, 98, 105, 107, 111, 113, 114, "…", 643, 659, 677, 684, 687], "ζ = 1/4*": [29, 30, 35, 54, 67, 75, 80, 86, 91, 94, 97, 101, 103, 106, 109, "…", 651, 661, 679, 684, 686], "ζ = 1/2": [42, 53, 56, 57, 65, 69, 82, 83, 89, 94, 96, 102, 105, 110, 111, "…", 658, 661, 681, 683, 685]}, "(0, 0, ζ)": {"ζ = 0": [0, 0, 0, 17, 64, 74, 89, 92, 94, 95, 96, 100, 105, 107, 110, 113, 114, "…", 643, 659, 677, 684, 687], "ζ = 1/4*": [29, 32, 35, 53, 67, 74, 81, 87, 90, 94, 97, 100, 103, 107, 109, "…", 649, 662, 679, 684, 686], "ζ = 1/2": [42, 52, 58, 59, 67, 69, 74, 87, 90, 93, 96, 102, 103, 110, 112, "…", 655, 663, 681, 683, 685]}}, "density_of_states": {"bin_width_cm-1": 40, "percent_of_modes": [0, 3, 9, 11, 10, 8, 5, 4, 4, 9, 7, 5, 3, 8, 3, 5, 3, 1]}, "mean_frequency_cm-1": 325, "mean_frequency_by_element_cm-1": {"Sr": 144, "Cr": 317, "O": 408}, "debye_temperature_of_the_mean_frequency_K": 623, "widest_gap_cm-1": 0, "zero_point_energy_meV_per_atom": 60.4, "vibrational_free_energy_meV_per_atom": {"50 K": 60, "100 K": 58, "200 K": 48, "298 K": 30, "600 K": -62, "1000 K": -241}, "vibrational_entropy_J_per_K_mol_atoms": {"50 K": 1.5, "100 K": 5.5, "200 K": 14.0, "298 K": 21.2, "600 K": 36.5, "1000 K": 48.8}, "isochoric_heat_capacity_J_per_K_mol_atoms": {"50 K": 3.3, "100 K": 8.7, "200 K": 16.1, "298 K": 19.8, "600 K": 23.4, "1000 K": 24.4}, "isochoric_specific_heat_at_298_K_J_per_g_K": 0.488, "mean_on_site_force_constant_N_per_m": {"Sr": 125, "Cr": 377, "O": 180}, "rms_displacement_along_one_axis_at_298_K_Å": null, "rms_displacement_along_one_axis_at_0_K_Å": null, "rms_displacement_by_axis_at_298_K_Å": null}, "ground_state": {"method": "r²SCAN+U", "program": "dft", "energy_above_hull_meV_per_atom": 10, "magnetic_order": "antiferromagnetic"}, "notes_on_the_results": {"notes": ["The mode of 17 cm⁻¹ at Γ is within the calculation's noise of zero, and so might be imaginary.", "The optical frequencies at Γ are without the shift of the longitudinal modes, which takes none above the highest.", "The zone's boundary is listed only where a wave doubles the cell. The softest mode there has 55% of its kinetic energy on O and 43% on Sr. O moves furthest.", "The spectrum has no gap wider than 6 cm⁻¹.", "A mode at Γ or on the zone's boundary is too soft, beside the calculation's noise, to be sure of its frequency or that it's real, so the displacements are unsettled and may be far off, and the sums at 50 to 200 K are less sure than the rest.", "The forces are those of its calculated antiferromagnetic order at 0 K.", "Its d or f orbitals are ordered, and how its modes split depends on which of their states the search found.", "The remaining notes are on the crystal's structure and ground state.", "The crystal's structure is within 0.1 Å of space group C2.", "The crystal's relaxation began in space group P3 with 48 atoms in the primitive cell, and didn't keep that symmetry."]}, "run_times": {"this_property": ["r²SCAN+U single point, 433 runs (96 atoms, 32 k-points, spin-polarised): 4.0 to 21 min each on 16 vCPUs, summing to 79 h.", "r²SCAN+U single point, 864 runs (192 atoms, 16 k-points, spin-polarised): 6.2 to 30 min each on 32 vCPUs, summing to 188 h.", "PBEsol+U single point, 3 runs (96 atoms, spin-polarised): from 1.9 min (12 k-points) to 4.0 min (32 k-points) on 16 vCPUs (Intel Xeon), summing to 7.9 min.", "PBEsol+U search for the lowest filling of the orbitals (96 atoms, 4 k-points, spin-polarised, light settings): 11 min on 16 vCPUs (Intel Xeon).", "PBEsol+U relaxation, 2 runs (96 atoms, spin-polarised): 3.9 min (36 k-points, 2 steps) and 12 min (18 k-points, 14 steps) on 16 vCPUs.", "PBEsol+U single point with band energies, 2 runs (96 atoms, 36 k-points, spin-polarised): 11 min (bands at 30 k-points) and 23 min (bands at 94 k-points) on 16 vCPUs (Intel Xeon).", "PBEsol+U DFPT permittivity and Born charges with their ground state (96 atoms, 24 k-points, further k-points of its own for the field's response, spin-polarised): 38 min on 16 vCPUs (Intel Xeon).", "phonopy, phonon spectrum and thermal properties from given force constants (48 atoms): 28 s on 4 vCPUs (AMD EPYC).", "phonopy, phonon density of states from given force constants (48 atoms): 10 s on 4 vCPUs (AMD EPYC).", "phonopy, phonon dispersion from given force constants (48 atoms): 3 s on 4 vCPUs (AMD EPYC).", "Together these used 7311 vCPU-hours."]}}